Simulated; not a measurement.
{"formula": "TaVPd", "space_group": "P4/nmm", "property": "electric field gradients and quadrupole couplings", "method": {"name": "r²SCAN", "program": "our DFT code", "known_error": "In our tests on 74 crystals, 83 quadrupole couplings of various elements lay typically 10% from the measured ones, and within 25% four times in five, though small ones can be far off."}, "notes": ["The gradients are for atoms at rest. Vzz is the tensor's principal value of largest size. A coupling is the size of eQVzz/h, for the isotope's tabulated quadrupole moment Q (Stone, IAEA, INDC(NDS)-0833, 2021).", "Spin–orbit coupling is left out, which can move the gradients at and beside Ta. In our tests it moved some heavy elements' by next to nothing, and Bi's in Bi₂Se₃ by over half.", "The gradient at Pd is what is left of large parts that cancel. In our repeats of gradients over 0.3 × 10²¹ V/m² that passed our other checks, our DFT code's and VASP's sizes differed by over a quarter at 3 of 36 sites of Pd and 12 of 55 of Pt."], "caution": "Some of these results are doubtful; see the notes after them.", "values": {"sites": {"Ta": {"Vzz_1e21_V_per_m2": 3.8, "asymmetry": 0.0, "isotope": "181Ta", "quadrupole_coupling_size_MHz": 291, "highest_NQR_line_MHz": 62.4}, "V": {"Vzz_1e21_V_per_m2": 1.37, "asymmetry": 0.0, "Vzz_axis": "along c", "isotope": "51V", "quadrupole_coupling_size_MHz": 1.72, "highest_NQR_line_MHz": 0.368}, "Pd": {"Vzz_1e21_V_per_m2": -9.67, "asymmetry": 0.0, "isotope": "105Pd", "quadrupole_coupling_size_MHz": 154, "highest_NQR_line_MHz": 46.3}}}, "structure": {"origin_choice": 2, "cell": {"a": 3.152, "c": 9.312}, "sites": [["Ta", "2c", 0.25, 0.25, 0.2463], ["V", "2c", 0.25, 0.25, 0.9256], ["Pd", "2c", 0.25, 0.25, 0.5936]], "relaxed_in": "r²SCAN", "starting_structure": "a calculated one from the Alexandria database"}, "ground_state": {"method": "r²SCAN", "program": "our DFT code", "energy_above_hull_meV_per_atom": 49, "magnetic_order": "none"}, "notes_on_the_results": {"notes": ["By Löwdin's projections, V's d orbitals hold 3.98 electrons, and dxy + dx²−y² − (dxz + dyz)/2 − dz² is +0.03, with z along the axis of Vzz. These counts move charge from anions to cations, so they compare only between sites with like neighbours, and to about 0.03 electron. A positive imbalance makes Vzz more positive, but uneven p orbitals, which aren't counted, often outweigh it.", "At Ta and Pd, a coarser mesh of k-points may change the gradient by up to a quarter, or by 0.04 × 10²¹ V/m² where it is small."]}, "run_times": {"this_property": ["Our DFT code, r²SCAN single point with electric field gradients (6 atoms, 4,056 k-points): 10 s on 16 vCPUs (AMD EPYC).", "Our DFT code, r²SCAN single point with electric field gradients (6 atoms, 1,960 k-points): 15 s on 4 vCPUs (AMD EPYC).", "Our DFT code, r²SCAN single point (6 atoms, 968 k-points): 14 s on 4 vCPUs (AMD EPYC).", "Together these used 4.6 vCPU-minutes."]}}